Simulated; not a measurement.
{"formula": "BaRuGa3", "space_group": "Cm", "property": "Mössbauer parameters", "of": {"nucleus": "99Ru"}, "method": {"name": "r²SCAN", "program": "dft", "known_error": "In our tests its isomer shifts missed 11 measured ones by 0.06 mm/s on average, of a range of 1.9."}, "notes": ["The parameters are for atoms at rest. Velocities are for the γ ray of 89.4 keV. The coupling is eQVzz, for the excited level's tabulated quadrupole moment Q of +231 mb (Stone, IAEA, INDC(NDS)-0833, 2021). A site's number counts its element's sites in the structure's order.", "The isomer shift is against Ru metal, from the density at the nucleus by a straight line that is fitted to the measured shifts of 11 sites. Four of those are complex ions, which we calculated in salts of our own choice. We haven't compared this nucleus's calculated couplings with measured ones."], "values": {"sites": {"Ru1": {"isomer_shift_mm_per_s": -0.39, "quadrupole_coupling_mm_per_s": -0.23, "Vzz_1e21_V_per_m2": -2.93, "asymmetry": 0.37, "Vzz_axis": "at 53° to its shortest bond (to Ga)"}, "Ru2": {"isomer_shift_mm_per_s": -0.41, "quadrupole_coupling_mm_per_s": -0.17, "Vzz_1e21_V_per_m2": -2.18, "asymmetry": 0.05, "Vzz_axis": "at 31° to its shortest bond (to Ga)"}}, "mean_isomer_shift_mm_per_s": -0.4}, "structure": {"cell": {"a": 11.621, "b": 6.473, "c": 6.998, "beta": 121.57}, "sites": [["Ba", "2a", 0, 0, 0], ["Ba", "2a", 0.2579, 0, 0.6304], ["Ru", "2a", 0.4431, 0, 0.2875], ["Ru", "2a", 0.6164, 0, 0.8028], ["Ga", "2a", 0.5659, 0, 0.0979], ["Ga", "2a", 0.7003, 0, 0.5368], ["Ga", "4b", 0.2753, 0.259, 0.0807], ["Ga", "4b", 0.4713, 0.298, 0.5388]], "relaxed_in": "r²SCAN", "starting_structure": "a calculated one from the Alexandria database"}, "ground_state": {"method": "r²SCAN", "program": "dft", "energy_above_hull_meV_per_atom": 67, "magnetic_order": "none"}, "notes_on_the_results": {"notes": ["By Löwdin's projections, Ru1's d orbitals hold 7.50 electrons, and dxy + dx²−y² − (dxz + dyz)/2 − dz² is −0.05, with z along the axis of Vzz; Ru2's d orbitals hold 7.48 electrons, and dxy + dx²−y² − (dxz + dyz)/2 − dz² is −0.09, with z along the axis of Vzz. These counts move charge from anions to cations, so they compare only between sites with like neighbours, and to about 0.03 electron. A positive imbalance makes Vzz more positive, but uneven p orbitals, which aren't counted, often outweigh it.", "The remaining notes are on the crystal's structure and ground state.", "The crystal lies 67 meV per atom above another structure of this formula, one from Alexandria in space group Pm-3m."]}, "run_times": {"this_property": ["r²SCAN single point with electric field gradients, 2 runs (10 atoms): 47 s (864 k-points) and 2.4 min (1,944 k-points) on 16 vCPUs (Intel Xeon).", "r²SCAN single point (10 atoms, 384 k-points): 36 s on 16 vCPUs (Intel Xeon).", "Together these used 61 vCPU-minutes."]}}